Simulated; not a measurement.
{"formula": "TiNbF6", "space_group": "I4/mmm", "property": "magnetic ground state among collinear orders", "method": {"name": "r²SCAN+U (U = 1.4 eV on Ti)", "program": "dft", "known_error": "On oxides and halides with a U in our tests, it told rightly whether a magnet has a net moment or is an antiferromagnet in 158 of 184, missed measured ordered moments by 0.3 μB on average, and gave an order to 10 of 11 that really have none. Its competing phases and elements may have used any of our builds. Put on one zero, their energies agreed within 0.13 meV per atom in nine of ten, but about one magnetic run in fifty ended in another state."}, "notes": ["The moments are spins alone, and a site's is that within a sphere whose radius is about 0.4 of its atom's shortest bond. That holds only a third to three quarters of a 4d or 5d ion's spin.", "With a U, an order of the d orbitals can distort a crystal far more than it really does."], "caution": "Some of these results are doubtful; see the notes after them.", "values": {"magnetic_order": "ferromagnetic", "kind_of_order_is_decided_in_this_method": true, "net_moment_μB_per_formula_unit": 3.0, "magnetisation_T": 0.26, "site_moments_μB": {"Ti": 0.81, "Nb": 0.94}, "list_of_orders": [{"order": "parallel spins", "energy_meV_per_magnetic_atom": 0}, {"order": "spins opposed in 1/6 of the Nb–Ti pairs at 4.05 Å and 1/3 of the Ti–Ti pairs at 5.73 Å", "energy_meV_per_magnetic_atom": 5.3}, {"order": "spins opposed in 1/3 of the Nb–Ti pairs at 4.05 Å and 2/3 of the Ti–Ti pairs at 5.73 Å", "energy_meV_per_magnetic_atom": 10.2}, {"order": "Nb opposed to Ti (spins opposed in all of the Nb–Ti pairs at 4.05 Å and none of the Ti–Ti pairs at 5.73 Å) (0.6 μB on Ti)", "energy_meV_per_magnetic_atom": 60}]}, "structure": {"cell": {"a": 5.728, "c": 8.09}, "sites": [["Ti", "2a", 0, 0, 0], ["Nb", "2b", 0, 0, 0.5], ["F", "4e", 0, 0, 0.2381], ["F", "8h", 0.2489, 0.2489, 0]], "relaxed_in": "r²SCAN+U (U = 1.4 eV on Ti)", "starting_structure": "a calculated one from the Open Quantum Materials Database"}, "ground_state": {"method": "r²SCAN+U", "program": "dft", "energy_above_hull_meV_per_atom": 70}, "notes_on_the_results": {"notes": ["By their coarse meshes of k-points, the list's energies can be several meV off.", "The crystal's structure is within 0.1 Å of space group Fm-3m.", "The crystal's relaxation began in space group Fm-3m with 8 atoms in the primitive cell, and didn't keep that symmetry.", "The pairs that F bridges at over 140° are Nb–F–Ti at 4.05 Å (180°).", "This is the lowest state found from 11 collinear starts. The list's distances and energies, per Ti or Nb atom, are from rougher runs with fewer k-points, on the structure relaxed from parallel spins. With the two compared states relaxed and with the full k-points, the best other state of short period (spins opposed in 1/3 of the Nb–Ti pairs at 4.05 Å and 2/3 of Ti–Ti at 5.73 Å) lies 10.1 meV per Ti or Nb atom higher. An order that turns over less often, as with two layers up and two down, or unevenly, as with one spin in four, lies closer to parallel spins, at +5.2 meV per Ti or Nb atom with the full k-points, but isn't counted as the best other state. The list leaves out further states, from +13.6 up.", "The electrons with a U may settle in several states, and this is the lowest that a search found in this cell. The orbitals with a U have less symmetry than the starting structure, and the atoms were free to follow. A run that starts from free atoms' orbitals, with high parallel spins, ends instead in a metal. That lies 49 meV per atom above the lowest state that a search of the orbitals finds, with both on a starting guess that a learned potential had relaxed and DFT hadn't.", "The crystal has moments on Nb, which has no U, and in our tests on such compounds the gap in r²SCAN+U was typically a third of HSE06's."]}}